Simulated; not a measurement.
{"material": "NbIr₃ on GaN(000-1)", "family": "contacts to nitride semiconductors", "design": {"semiconductor": "GaN", "face": "(000-1)", "contact": "NbIr3"}, "name": "NbIr₃ on GaN(000-1)", "semiconductor": "GaN", "semiconductor_face": "(000-1)", "contact": "NbIr3", "contact_structure": "relaxed from COD 1538111", "contact_space_group": "Pm-3m", "spin": "none, so any magnetic order is left out", "terminating_element": null, "segregated_element": null, "method": "Periodic cells of alternating semiconductor and contact, each with two interfaces and its own orientation of the contact, which takes the strain. The learned potential PET-MAD chose each cell's endings and arrangement. Our DFT code then relaxed all but the semiconductor's middle in r²SCAN (PAW, 480 eV). A barrier joins r²SCAN's Fermi level to the bulk's HSE06 band edges through the electrostatic potential in that middle, with spin–orbit coupling in the valence edge. It is the named face's, and the interface energy is the mean of that face's and the opposite one's. The interface energy is against the bulk semiconductor and the strained contact, whose strain energy is the learned potential's, at the chemical potentials given, which are in the middle of any range that is left free, and against the pure element for any added atoms. That with no reservoir has each cell at the potentials that favour it least, of those that the two crystals allow. A relaxation has settled once its forces are under 0.12 eV/Å and the next step promises under 0.03 eV, or once they are under 0.35 eV/Å and two steps have gained under 0.03 eV.", "check_against_measurements": {"summary": "This method failed its comparison with measurements on such contacts. Against published electron barriers of 13 contacts on GaN and AlN, it was 1.16 eV off (root mean square), though studies of n-type and p-type layers differ by more than that among themselves. Within one study, the difference between two contacts was 1.00 eV off, which is worse than the 0.42 eV of predicting none. AlGaN₂, BN, most compounds and interface energies are unchecked. That comparison came before the search was made to favour stoichiometric faces, and a rerun of most of its cases was still worse than predicting none. The calculated gaps of GaN and AlN are 3.15 and 5.61 eV, against a measured 3.43 (Liu et al., MRS Proceedings) and 6.02 (Physical Review B 82, 075208, 2010). So these values are this method's, and aren't known to be a real contact's.", "properties": {}}, "notes": ["with one cell, the barrier is that of the arrangement found, and another search could give a different one", "on this polar face the barrier is rough, as the potential's slope in the semiconductor's middle is followed in a straight line to the face", "every interface is clean and at 0 K; the search lets the outer 3 to 4 Å of each crystal mix, which for a reactive metal can take up most or all of the contact, as that may be only 11 Å thick", "the search is short and can miss the lowest arrangement, and the barriers have no image lowering or band bending", "the k-mesh is shifted to leave out the zone's centre, so states at a band's very edge aren't sampled; a negative barrier means that the Fermi level lies in the band, and its size is rough", "VASP supplied the band edges' small steps from the k-mesh to the true extrema, and the spin–orbit shift", "in choosing the cells, any more or less N than a stoichiometric face has was priced at whichever end of the semiconductor's range of chemical potentials favours it least", "the search could add or remove outer atoms, so the element that meets the contact needn't be the one that usually ends this face"], "electron_barrier_eV": 2.19, "hole_barrier_eV": 0.96, "hse06_band_gap_eV": 3.15, "interface_energy_J_per_m2": 1.69, "interface_energy_with_no_reservoir_J_per_m2": 2.08, "values_are": "means over the cells", "cells_without_a_result": 0, "barrier_standard_error_eV": 0.27, "barrier_standard_error_is": "from the 0.27 eV by which such a contact's cells usually scatter", "chemical_potentials_against_the_elements_eV": {"Ga": -0.65, "N": -0.65, "Nb": -1.35, "Ir": -0.45}, "cells": [{"contact_face": "(111)", "contact_strains_percent": [0.1, 0.1], "area_angstrom2": 26.4, "formula": "Ga26Ir18N24Nb6", "electron_barrier_eV": 2.19, "hole_barrier_eV": 0.96, "interface_energy_J_per_m2": 1.69, "rough_electron_barrier_at_the_opposite_face_eV": 1.57, "k_mesh": [6, 6, 1], "largest_force_eV_per_angstrom": 0.102, "relaxation_settled": true, "thickest_mixed_layer_angstrom": 0.0, "contact_atoms": 24, "contact_atoms_over_3.6_angstrom_from_the_semiconductors": 17, "structure_from_the_learned_potential": {"lattice_angstrom": [[4.783, 2.761, 0.0], [-4.783, 2.761, 0.0], [-1.593, -0.899, 36.226]], "species": ["Nb", "Ir", "Ir", "Ir", "Ir", "Ir", "Ir", "Nb", "N", "Ga", "Ga", "Ga", "N", "N", "Ga", "Ga", "Ga", "N", "N", "N", "Ga", "Ga", "Ga", "N", "N", "N", "Ga", "Ga", "Ga", "N", "N", "N", "Ga", "Ga", "Ga", "N", "N", "N", "Ga", "Ga", "Ga", "N", "N", "N", "Ga", "Ga", "Ga", "N", "N", "N", "Ga", "Ga", "Ga", "N", "N", "N", "Ga", "Ga", "Nb", "Ir", "Ir", "Ir", "Ir", "Ir", "Ir", "Nb", "Nb", "Ir", "Ir", "Ir", "Nb", "Ir", "Ir", "Ir"], "cartesian_positions_angstrom": [[-0.008, 3.675, -15.31], [0.003, 0.908, -15.374], [-2.397, 2.302, -15.376], [2.38, 2.289, -15.375], [-0.815, 2.308, -13.166], [-0.784, 5.063, -13.166], [1.583, 3.656, -13.165], [-3.19, 3.677, -13.164], [1.593, 0.916, -10.159], [-0.035, 5.478, -10.737], [-1.541, 2.747, -10.735], [1.578, 2.808, -10.734], [3.188, 3.678, -10.033], [0.0, 3.678, -9.985], [-1.594, 0.918, -8.091], [0.001, 3.679, -8.066], [1.594, 0.918, -8.135], [1.599, 2.746, -7.463], [-1.607, 2.761, -7.464], [4.791, 2.768, -7.462], [-1.6, 2.76, -5.508], [0.006, 0.004, -5.508], [1.596, 2.756, -5.508], [-3.187, 3.682, -4.866], [3.189, 3.679, -4.873], [-0.002, 3.681, -4.876], [-3.188, 3.682, -2.917], [3.188, 3.682, -2.917], [0.0, 3.682, -2.917], [-1.594, 2.761, -2.277], [0.0, 0.0, -2.277], [1.594, 2.761, -2.277], [-1.594, 2.761, -0.32], [0.0, 0.0, -0.32], [1.594, 2.761, -0.32], [-3.188, 3.682, 0.32], [3.188, 3.682, 0.32], [0.0, 3.682, 0.32], [-3.188, 3.682, 2.277], [3.188, 3.682, 2.277], [0.0, 3.682, 2.277], [-1.594, 2.761, 2.917], [0.0, 0.0, 2.917], [1.594, 2.761, 2.917], [-1.593, 2.764, 4.871], [0.001, 0.003, 4.873], [1.595, 2.764, 4.871], [-3.187, 3.681, 5.505], [3.191, 3.686, 5.504], [-0.003, 3.685, 5.504], [3.129, 3.656, 7.461], [0.054, 3.648, 7.461], [1.6, 0.988, 7.463], [1.593, 2.764, 8.132], [-4.783, 2.764, 8.05], [-1.594, 2.764, 8.068], [-0.002, 0.004, 9.923], [-1.593, 2.762, 9.953], [1.598, 2.771, 11.82], [-0.79, 1.379, 11.844], [-0.79, 4.157, 11.848], [-3.2, 2.77, 11.846], [0.805, 4.135, 14.074], [3.169, 2.771, 14.074], [0.806, 1.406, 14.073], [-1.596, 2.772, 14.086], [-0.002, 0.013, 16.372], [2.389, 1.392, 16.346], [-0.002, 2.773, 16.347], [-2.392, 1.391, 16.347], [1.592, 2.774, 18.564], [-0.807, 1.387, 18.592], [-3.192, 2.782, 18.592], [-0.79, 4.15, 18.593]]}, "structure_relaxed_in_r2scan": {"lattice_angstrom": [[4.783, 2.761, 0.0], [-4.783, 2.761, 0.0], [-1.59, -0.92, 36.2]], "species": ["Nb", "Ir", "Ir", "Ir", "Ir", "Ir", "Ir", "Nb", "N", "Ga", "Ga", "Ga", "N", "N", "Ga", "Ga", "Ga", "N", "N", "N", "Ga", "Ga", "Ga", "N", "N", "N", "Ga", "Ga", "Ga", "N", "N", "N", "Ga", "Ga", "Ga", "N", "N", "N", "Ga", "Ga", "Ga", "N", "N", "N", "Ga", "Ga", "Ga", "N", "N", "N", "Ga", "Ga", "Ga", "N", "N", "N", "Ga", "Ga", "Nb", "Ir", "Ir", "Ir", "Ir", "Ir", "Ir", "Nb", "Nb", "Ir", "Ir", "Ir", "Nb", "Ir", "Ir", "Ir"], "cartesian_positions_angstrom": [[-0.009, 3.689, -15.246], [0.001, 0.926, -15.385], [-2.407, 2.315, -15.386], [2.376, 2.301, -15.384], [-0.833, 2.312, -13.164], [-0.784, 5.091, -13.163], [1.591, 3.663, -13.159], [-3.191, 3.687, -13.148], [1.596, 0.911, -10.175], [-0.041, 5.47, -10.732], [-1.533, 2.734, -10.734], [1.582, 2.81, -10.73], [3.19, 3.672, -10.02], [0.002, 3.672, -9.983], [-1.592, 0.915, -8.084], [0.002, 3.676, -8.066], [1.596, 0.915, -8.142], [1.599, 2.74, -7.463], [-1.609, 2.761, -7.464], [4.796, 2.767, -7.464], [-1.601, 2.761, -5.507], [0.006, 0.003, -5.507], [1.597, 2.751, -5.507], [-3.188, 3.679, -4.865], [3.189, 3.679, -4.876], [0.0, 3.679, -4.88], [-3.188, 3.682, -2.917], [3.188, 3.682, -2.917], [0.0, 3.682, -2.917], [-1.594, 2.761, -2.277], [0.0, 0.0, -2.277], [1.594, 2.761, -2.277], [-1.594, 2.761, -0.32], [0.0, 0.0, -0.32], [1.594, 2.761, -0.32], [-3.188, 3.682, 0.32], [3.188, 3.682, 0.32], [0.0, 3.682, 0.32], [-3.188, 3.682, 2.277], [3.188, 3.682, 2.277], [0.0, 3.682, 2.277], [-1.594, 2.761, 2.917], [0.0, 0.0, 2.917], [1.594, 2.761, 2.917], [-1.594, 2.762, 4.872], [0.0, 0.001, 4.876], [1.594, 2.762, 4.873], [-3.186, 3.679, 5.504], [3.19, 3.686, 5.504], [-0.003, 3.683, 5.504], [3.128, 3.654, 7.463], [0.056, 3.645, 7.464], [1.601, 0.989, 7.464], [1.595, 2.763, 8.132], [-4.782, 2.763, 8.051], [-1.594, 2.762, 8.084], [-0.0, 0.002, 9.913], [-1.596, 2.762, 9.96], [1.597, 2.768, 11.841], [-0.787, 1.374, 11.868], [-0.789, 4.162, 11.866], [-3.21, 2.77, 11.867], [0.802, 4.127, 14.079], [3.162, 2.77, 14.08], [0.808, 1.409, 14.079], [-1.599, 2.768, 14.025], [-0.008, 0.007, 16.383], [2.391, 1.385, 16.332], [-0.011, 2.765, 16.329], [-2.395, 1.394, 16.331], [1.591, 2.769, 18.541], [-0.808, 1.393, 18.582], [-3.192, 2.771, 18.586], [-0.8, 4.139, 18.581]]}}], "notes_on_the_results": {"notes": ["the search could add or remove atoms at the chemical potentials given, as if from a reservoir, and the interface energy includes what that gained; had the two crystals been their only source, with pure elements left over, the same cells would give 2.08 J/m², or less if those elements reacted in turn"]}, "run_times": ["structure search with the learned potential PET-MAD, 2 runs (74 to 132 atoms): 466 to 748 s each on 16 vCPUs (AMD EPYC).", "r²SCAN relaxation in our DFT code (74 atoms): 136 s on 16 vCPUs (AMD EPYC).", "r²SCAN single point in our DFT code (74 atoms): 219 s on 16 vCPUs (AMD EPYC)."]}